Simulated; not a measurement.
{"formula": "Gd2H4S", "space_group": "R-3m", "property": "magnetic ground state among collinear orders", "method": {"name": "r²SCAN", "program": "dft", "known_error": "On compounds whose moments are Gd's in our tests, it told rightly whether a magnet has a net moment or is an antiferromagnet in 74 of 88, and gave a net moment to 14 of the 68 antiferromagnets. Its competing phases and elements may have used any of our builds. Put on one zero, their energies agreed within 0.13 meV per atom in nine of ten, but about one magnetic run in fifty ended in another state."}, "notes": ["The moments are spins alone, and a site's is that within a sphere whose radius is about 0.4 of its atom's shortest bond.", "The gap in r²SCAN is typically 20 to 30% too narrow, by our tests."], "caution": "Some of these results are doubtful; see the notes after them.", "structure": {"cell": {"a": 3.77, "c": 21.076}, "sites": [["Gd", "6c", 0, 0, 0.2442], ["H", "6c", 0, 0, 0.1371], ["H", "6c", 0, 0, 0.4324], ["S", "3a", 0, 0, 0]], "relaxed_in": "r²SCAN", "starting_structure": "a calculated one, made by putting other elements into a structure from the Materials Project or the Crystallography Open Database and relaxing it with the learned potential PET-OMat"}, "values": {"magnetic_order": "antiferromagnetic", "kind_of_order_is_decided_in_this_method": true, "net_moment_μB_per_formula_unit": 0.0, "site_moments_μB": {"Gd": [6.83, -6.83]}, "list_of_orders": [{"order": "spins opposed in 2/3 of the Gd–Gd pairs at 3.77 Å, 2/3 at 3.93 Å, 1/3 at 4.34 Å and all at 5.75 Å", "energy_meV_per_magnetic_atom": -6.4}, {"order": "the ground state's order (spins opposed in none of the Gd–Gd pairs at 3.77 Å, all at 3.93 Å, all at 4.34 Å and all at 5.75 Å)", "energy_meV_per_magnetic_atom": -6.3}, {"order": "spins opposed in 2/3 of the Gd–Gd pairs at 3.77 Å, 1/3 at 3.93 Å, 1/3 at 4.34 Å and all at 5.75 Å", "energy_meV_per_magnetic_atom": -6.2}, {"order": "spins opposed in 2/3 of the Gd–Gd pairs at 3.77 Å, 2/3 at 3.93 Å, 2/3 at 4.34 Å and none at 5.75 Å", "energy_meV_per_magnetic_atom": -4.1}, {"order": "parallel spins", "energy_meV_per_magnetic_atom": 0}]}, "ground_state": {"method": "r²SCAN", "program": "dft", "energy_above_hull_meV_per_atom": 0}, "notes_on_the_results": {"notes": ["By their coarse meshes of k-points, the list's energies can be several meV off.", "Spins are parallel out to 3.77 Å, and opposed in all of the Gd–Gd pairs at 3.93 Å and in all at 4.34 Å. The spins form alternating (001) layers, 3.3 to 3.8 Å apart. The pairs that S bridges at over 140° are Gd–S–Gd at 5.75 Å (180°), all opposed.", "This is the lowest state found from eight collinear starts. The list's distances and energies, per Gd, are from rougher runs with fewer k-points, on the structure relaxed from parallel spins. With the full k-points, and relaxed only where that promised a gain, this state lies 5.9 meV per Gd below parallel spins. Relaxing this order promised next to no gain, so its structure is the one to which the parallel start relaxed. The order that is lowest in the list has no final run to set against this one, so the pattern of the opposed spins is in doubt. In rougher runs, whose k-points may differ, another magnetic order lies only 2.3 meV per Gd above the one that is given, and has a gap in r²SCAN that is about 0.5 eV narrower. The list leaves out further states, from −4.0 up."]}}